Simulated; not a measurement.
{"formula": "NiRhZn", "space_group": "P-3m1", "property": "magnetic ground state among collinear orders", "method": {"name": "r²SCAN", "program": "dft", "known_error": "On metals of V to Ni other than oxides and halides in our tests, it told rightly whether a magnet has a net moment or is an antiferromagnet in 82 of 96, made strong magnets' net moments 14% too large on average, and gave moments to 13 of 22 that have no magnetic order. Its competing phases and elements may have used any of our builds. Put on one zero, their energies agreed within 0.13 meV per atom in nine of ten, but about one magnetic run in fifty ended in another state."}, "notes": ["The moments are spins alone, and a site's is that within a sphere whose radius is about 0.4 of its atom's shortest bond.", "A label such as Ni1 counts that element's sites, in the structure's order.", "Moments that are too large can reverse the polarisation's sign, as they do in iron.", "In our tests r²SCAN made most magnetic metals' net moments too large, a few by over half. A weak moment can be several times too large, and even a large one may not be real."], "caution": "Some of these results are doubtful; see the notes after them.", "structure": {"cell": {"a": 4.141, "c": 5.057}, "sites": [["Ni", "1a", 0, 0, 0], ["Ni", "1b", 0, 0, 0.5], ["Rh", "2d", "1/3", "2/3", 0.1643], ["Zn", "2d", "1/3", "2/3", 0.6614]], "relaxed_in": "r²SCAN", "starting_structure": "a calculated one from the Alexandria database"}, "values": {"magnetic_order": "ferromagnetic", "kind_of_order_is_decided_in_this_method": true, "net_moment_μB_per_formula_unit": 1.09, "magnetisation_T": 0.34, "site_moments_μB": {"Ni1": 1.04, "Ni2": 0.55, "Rh": 0.43}, "spin_polarisation_at_fermi_level_percent": -52, "list_of_orders": [{"order": "parallel spins", "energy_meV_per_magnetic_atom": 0}, {"order": "spins opposed in none of the Ni1–Ni2 pairs at 2.53 Å and 1/3 of the Ni1–Ni1 pairs at 4.14 Å (0.4 μB on only half of the Rh)", "energy_meV_per_magnetic_atom": 49}, {"order": "spins opposed in none of the Ni1–Ni2 pairs at 2.53 Å and 2/3 of the Ni1–Ni1 pairs at 4.14 Å (0.1 μB on Rh)", "energy_meV_per_magnetic_atom": 66}]}, "ground_state": {"method": "r²SCAN", "program": "dft", "energy_above_hull_meV_per_atom": 72}, "notes_on_the_results": {"notes": ["By their coarse meshes of k-points, the list's energies can be several meV off.", "The polarisation is averaged over about 0.1 eV, and is negative since it favours the minority spin.", "This is the lowest state found from 12 collinear starts. The list's distances and energies, per Ni, are from rougher runs with fewer k-points, on the structure relaxed from parallel spins. With the two compared states relaxed and with the full k-points, the best other state lies 47 meV per Ni higher. The list leaves out further states, from +80 up."]}}